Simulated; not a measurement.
{"formula": "BaSc2(SeO3)4", "space_group": "P-1", "property": "barrier to an ion's migration", "of": {"ion": "Ba", "charge": 2, "mechanism": "vacancy", "path": "the easiest"}, "method": {"name": "r²SCAN in a supercell, on paths from nudged elastic bands in the learned potential PET-MAD", "program": "The DFT code, with UPET 0.3.1 and ASE 3.30 for the paths", "known_error": "For doubly charged ions in crystals without moments we have compared only four barriers with measurements, which plain r²SCAN missed by 0.1 to 0.3 eV, three of them too low."}, "notes": ["The barrier is the least energy, above the lowest form of one isolated vacancy, at which the hops that were found join into an endless path. The energy to make the vacancy, its binding to other defects, and zero-point motion are left out.", "The supercell has 76 atoms and repeats every 10.7 Å, with the crystal's lattice held. The vacancy is made by removing Ba²⁺, against a uniform background charge, so no polaron goes with it.", "The potential's own figures and the size corrections come from structures that the learned potential PET-MAD relaxed and DFT didn't. The potential was trained on r²SCAN, and has no notion of charge.", "Each energy has its own size correction, for the strain between the defect and its periodic copies, which the potential finds in a cell of 304 atoms. By a sum over point charges, the charge's interaction with its copies makes the barrier too high by about 2.4 eV divided by the static permittivity, which wasn't calculated.", "The search follows a limited number of forms and hops, and can miss a lower path.", "Fixed settings of the search for hops, unless a run says otherwise: BFGS relaxes the defect's forms to 0.015 eV/Å or for 150 steps, whichever comes first. Each hop is first relaxed halfway along, in up to 5 of the roomiest ways past the atoms in between. Only hops that may bear on a barrier, and a few more, get a band, by one of those ways. Another way gets one only if its middle lies below that band's top, so a lower way can be missed. A band starts with 5 to 9 images between its ends, and has springs of 1 eV/Å² and the improved tangent. FIRE moves it to 0.3 eV/Å or for 25 steps, and then, with its top image climbing and looser limits for the others, to 0.04 eV/Å or for 80 steps. A band that passes a resting place is split there. A top image that hasn't settled is then moved on its own, by BFGS. A hop is given up if its ends relax to other places, if over 0.12 eV/Å is left on its top image, or if an atom jumps over 2.2 Å between images. In a larger cell BFGS relaxes each form and saddle to 0.01 eV/Å or for 110 steps, with a saddle kept from moving along its unstable mode, or along its band if none is found. It counts as lost there if its fastest atom's distance to one of its 4 nearest neighbours changes by over 0.3 Å. Any band still running 120 minutes into the search is stopped, and so is any relaxation at 180 minutes.", "Fixed settings of the denser bands in PET-MAD: up to 12 hops that still have no saddle, and may decide the easiest path or the barrier that was asked for, get such bands from two starts, and keep the lower. Those have 7 to 35 images between their ends, whatever number the run has set, and springs of 5 eV/Å². FIRE moves them whole for up to 250 steps, and only then do their top images climb, by BFGS. They are given up 220 minutes into the search, and in this potential the search's other two limits on time are 180 minutes longer than usual.", "Fixed settings of DFT's correction of a hop: it takes up to 10 quasi-Newton steps, which start from the potential's force constants and move no atom over 0.2 Å. They end once the next is predicted to change the energy by under 0.02 eV, or 0.06 after the last that is allowed, and that change is added. A saddle whose first forces reach 0.15 eV/Å (rms) is also tested by a step off it, if any step is left.", "The remaining notes are on the crystal's structure and ground state.", "The gap in r²SCAN is typically 20 to 30% too narrow, by our tests."], "values": {"barrier_eV": 0.92, "path_crosses_the_crystal": "along a", "hops_calculated_in_DFT": [{"between": "two Ba sites", "length_Å": 5.37, "direction": "along a", "saddle_above_the_lowest_form_eV": 0.92}], "neighbours_of_the_moving_ion": {"at_the_limiting_saddle": "8 O at 2.75 to 2.96 Å and 2 Se at 3.31 Å", "nearest_other_atom_there": "O at 3.33 Å", "nearest_O_when_it_is_on_its_lattice_site": "8 at 2.73 to 3.09 Å"}, "size_correction_in_the_barrier_eV": -0.1, "by_the_learned_potential_alone": {"barrier_eV": 0.88, "energies_along_the_limiting_hop_without_size_correction_eV": [0.0, 0.2, 0.35, 0.71, 0.96, 0.98, 0.95, 0.74, 0.38, 0.18, 0.0], "limiting_hop_bows_by_Å": 0.2}}, "structure": {"cell": {"a": 5.374, "b": 7.079, "c": 7.975, "alpha": 85.67, "beta": 89.52, "gamma": 85}, "sites": [["Ba", "1a", 0, 0, 0], ["Sc", "1b", 0, 0, 0.5], ["Sc", "1e", 0.5, 0.5, 0], ["Se", "2i", 0.0063, 0.5479, 0.735], ["Se", "2i", 0.4766, 0.1992, 0.687], ["O", "2i", 0.0231, 0.7119, 0.5721], ["O", "2i", 0.16, 0.6424, 0.8936], ["O", "2i", 0.2459, 0.9359, 0.2999], ["O", "2i", 0.2744, 0.03, 0.6782], ["O", "2i", 0.2976, 0.4155, 0.2095], ["O", "2i", 0.4368, 0.241, 0.895]], "relaxed_in": "r²SCAN", "starting_structure": "a calculated one from the Open Quantum Materials Database"}, "ground_state": {"method": "r²SCAN", "program": "dft", "energy_above_hull_meV_per_atom": 0, "magnetic_order": "none"}, "notes_on_the_results": {"notes": ["On the potential's vacancy and saddle, r²SCAN found forces of 0.18 eV/Å (rms). Relaxing them in r²SCAN moved atoms by up to 0.08 Å. That took 1 step for the vacancy and 1 step for the saddle.", "Of 3 candidate hops, the potential has a finished band for 2. With no correction for the cell's size, it has the limiting hop's top at 0.98 eV. The lowest hop that this calculation left to the potential is one of 7.08 Å along b, with its top at 5.21 eV. Those with no finished band include one of 7.97 Å along c, whose roughly relaxed middle lies at 3.79 eV.", "Joining hops into one network in all three directions takes 5.62 eV without a size correction, by a calculation that rests partly on structures which only the potential relaxed. The search tries no hop longer than 8.2 Å, and the 5.62 eV hop is nearly that long, so it may have missed a lower path. As the potential relaxes it, the path of the 5.62 eV hop bows 4.6 Å, so there may be other ways between its ends, which weren't followed.", "In the supercell the potential has 0.98 eV for the saddle that limits its own easiest path, and on the same structures, with no atom moved, a second potential, PET-OMat, has 1.18 eV."]}, "run_times": {"this_property": ["The learned potential PET-MAD, relaxations and nudged elastic bands for a vacancy's hops, then single points of the smaller cell in PET-OMat (75 atoms, at least 2 paths, minima and saddles relaxed again with 303 atoms): 92 min on 16 vCPUs (AMD EPYC).", "The learned potential PET-MAD, finite-difference Hessian to precondition DFT's steps, 2 runs (75 atoms): 52 to 54 s each on 4 vCPUs (Intel Xeon).", "r²SCAN single point, 5 runs (75 atoms, 1 k-point, charged cell): 23 to 27 s each on 4 vCPUs (AMD EPYC), summing to 2.1 min.", "Together these used 25 vCPU-hours."]}}